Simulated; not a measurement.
{"film": "amorphous In–Ga–Zn oxide (In:Ga:Zn = 1:3:2)", "defect": "one H in an oxygen vacancy", "series": "Single H atoms in oxygen vacancies in amorphous In–Ga–Zn oxide (In:Ga:Zn = 1:3:2), from site to site", "method": "Plane-wave PAW DFT in our DFT code, at the one k-point (¼, ¼, ¼) and at the film's own fixed lattice. r²SCAN found the structures, with the middle of a smooth cutoff at 330 eV in the searches and then at 540 eV. HSE06, DD-PBE0 and HISS are single points at those structures, at 510 eV. DD-PBE0 has 1/ε∞ = 0.294 of exact exchange, by the film's calculated ε∞, and HISS is a double range-separated hybrid. An even number of electrons was relaxed without spin, and then tested for a lower magnetic state in r²SCAN, but in the hybrids only at saddles with a narrow gap. \"HSE06, relaxed\" is no single point, but has each structure converged again in HSE06. At each charge DFT relaxed starting structures about the site, and for a full shell that stayed there a learned potential proposed more. The lowest form at the site was taken, which needn't be the lowest in the cell. Where hops were searched, it then settled, step by step, into any lower minimum that it reaches with its electrons kept, either over less than 0.2 eV or, if that minimum is no hop away, by a way no higher than its lowest hop. Values are for the settled form unless they say otherwise. Only forms with the H on metal were searched, and a hydroxyl beside trapped electrons may lie lower. Further electrons count as the defect's if a metal within 4.2 Å of the H has a good share of them, so their trap may be a new bond beside it. Some starts at −1 moved metals or an O by 1 to 3 Å to make room for one, and how fast such a form arises is unknown. The learned potential followed up only the first round of those starts, and only where that gave a new or lower form. A formation energy has the Fermi level at the conduction edge, counts O from ½O₂ and H from ½H₂ at rest, and has Kumagai and Oba's correction for a charge's images. A level (q/q′) is the Fermi level at which those charges tie. Levels are counted from the same method's conduction edge in the perfect cell, with its atoms at rest, so a negative one is in the gap and a positive one in the band. That edge is at Γ, from a 2×2×2 mesh. Electrons that spread over more than a quarter of the atoms are the band's, and give no value. Atoms' shares and charges, lengths and harmonic wavenumbers are r²SCAN's. A free energy adds the ideal gas and three modes for each atom that comes or goes, and no other change in the film's vibrations or edges. To see whether the glass itself had relaxed, each full shell's form was undone, with any missing O put back in the best of up to 25 holes. A form one hop away wasn't, and may include such a gain. It's the end of one of the lowest few hops, and others may end lower. In, Ga and Zn count as bonded to O within 2.65, 2.35 and 2.5 Å, and to H within 2.45, 2.2 and 2.25. A bond to O is broken or made if it passes that by 0.15 Å on both sides. Coordinates are in Å from the O, the vacant site, the H or the middle of two H.", "film's_making": "The film is modelled by 8 cubic, periodic and stoichiometric cells of 168 atoms, with no surface and no hydrogen of their own. A learned potential cooled each from a melt, at 10 K/ps from 1,900 to 700 K, at no pressure. r²SCAN relaxed the cells to zero pressure, though a cube keeps a shear stress of about 1 GPa, and aged them: it put a vacancy (neutral, and +2) or a proton at each O, or a hydride beside each metal atom, relaxed, undid that and relaxed again, and kept any form that was over 0.04 eV lower with no O–O or metal–metal bond. A wider search can still find lower ones. A sputtered or ALD film isn't made so, and its structure may differ.", "known_errors": "At 34 sites r²SCAN's search was repeated with twice the effort and another seed. Of their 60 forms, 49 kept their energy within 0.05 eV. Seven came out lower, by up to 0.4 eV (about 30% of r²SCAN's gap), and four higher, by up to 0.75. Forms in five compositions were relaxed again in cells eight times as large, in r²SCAN at the lower cutoff and with no new search. Some bare vacancies then gave their electrons to the band, and fell by 0.4 to 1.5 eV (30% of r²SCAN's gap or more), so the small cell can hold forms that a film wouldn't. They were all three neutral ones whose filled level lay within 0.3 eV of the conduction edge, three of 13 from there to 0.7, and seven of nine at +1 within 0.6, but none of 13 deeper forms. With electrons kept at the defect, 39 levels moved by 0.05 eV (root mean square; 4% of that gap), and 81 formation energies by 0.06, but 20 others, in which more than five atoms move over 0.5 Å, by 0.18 (15%). At the same structures, 16 r²SCAN levels differed in VASP by 0.04 eV, and 40 formation energies by 0.07 (root mean squares; 3 and 5% of the gap). From each method's conduction edge, 29 levels lay on average 0.57 eV higher in r²SCAN than in the RPA with G₀W₀'s edge, and 0.40 higher in HSE06 (19 and 14% of G₀W₀'s gap). DD-PBE0's and HISS's differed from the RPA's by 2 and 5% of it (root mean squares), though their gaps are 17% wider. Those tests were made before starts that rearrange the film were added at −1. With about twice the starts, that form's energy then stayed within 0.05 eV at 11 of 16 sites, fell at two, by up to 0.7 eV (about half of r²SCAN's gap), and rose at three, by up to 0.5. In cells eight times as large, 20 forms with two electrons trapped beside one H were relaxed again too. Five of the nine whose filled level lay over r²SCAN's conduction edge or within 0.3 eV of it gave them to the band, but none of 11 deeper ones. With their electrons kept, their levels moved by 0.05 eV (root mean square; 3% of r²SCAN's gap). ", "lab_check": "We found no measured thermodynamic level or formation energy of this defect in an amorphous film, so those and their trends with composition are unchecked. In crystalline ZnO, r²SCAN makes H on an O site a shallow donor, as is observed. Five of hydrogen's harmonic wavenumbers in crystalline ZnO and In₂O₃ were 5.3% from measured ones in r²SCAN (root mean square, with the stretches' anharmonicity taken out), which just misses our bar of 5%. This defect's two were 8% low and 5% high. HSE06's gap of amorphous InGaZnO₄ is 21% under measured ones, and DD-PBE0's and HISS's are 8 to 9% over.", "cell": {"atoms": "In12 Ga36 Zn24 O96", "side_Å": 12.77, "film's_density_g/cm³": 5.48}, "site": "cell 6, site 122 (Ga2Zn2), an O that was chosen at random, apart from its cell's others", "that_O_in_the_perfect_film": {"its_metals_(and_how_many_O_each_has)": "Ga at 1.84 Å (4 O), Zn at 1.98 Å (4 O), Ga at 2.01 Å (5 O), Zn at 2.16 Å (5 O)", "Bader_charge_e": -1.31, "electron's_potential_energy_over_the_mean_at_O_eV": -0.49, "atoms_within_3.5_Å_xyz": "O 0.00 0.00 0.00; Ga 1.60 0.85 0.32; Zn -1.59 0.19 1.17; Ga -0.02 -1.98 -0.32; Zn -0.96 0.77 -1.78; O -0.65 -1.29 -2.08; O 0.27 -2.29 1.65; O 2.79 -0.53 0.58; O 1.72 2.20 -0.98; O -2.95 -0.31 -0.04; O -1.26 1.77 2.19; O -1.89 2.38 -0.97; O 1.80 2.15 1.66; O 1.56 -2.97 -0.59; O -1.54 -3.06 -0.18; O -2.01 -1.12 2.55; Zn -2.71 -1.20 -1.78"}, "cell's_gap_eV": {"r²SCAN": 1.71, "HSE06": 2.84, "DD-PBE0": 3.98, "HISS": 3.83, "HSE06, relaxed": 2.96}, "calculated_static_permittivity_in_the_correction": 11.3, "charges": [{"charge": "+1", "starting_structures": "26", "hydrogen_is": "H on metal", "hydrogen": [{"nearest_O_Å": 2.508, "its_metals": "Ga at 1.61 Å (3 O), Zn at 1.84 Å (4 O)", "Bader_charge_e": -0.45}], "from_the_chosen_site_Å": 0.59, "film's_change": {"furthest_move": "Zn by 0.69 Å", "move_over_0.5_Å": "1 Zn and 2 O", "bonds_broken": "2 Zn–O", "bonds_made": "2 Zn–O"}, "atoms_within_3.5_Å_xyz": "H 0.00 0.00 0.00; Ga 1.55 0.35 0.28; Zn -1.31 -0.64 1.12; Zn -1.18 0.20 -1.93; O -0.43 -1.69 -1.81; O 0.24 -2.24 1.39; O -1.26 1.00 2.13; O 1.85 1.65 -1.03; O -2.05 1.74 -1.01; Ga -0.08 -2.86 -0.40; O 1.78 1.59 1.65; O 2.69 -1.10 0.44; Ga -1.78 2.20 0.86; O -2.87 -0.98 0.05; O 0.15 0.67 -3.29; Zn 0.32 1.10 3.17; O -0.54 3.42 0.34", "H's_wavenumbers_cm⁻¹": [1697, 885, 729], "formation_energy_eV": {"r²SCAN": 3.53, "HSE06": 3.6, "DD-PBE0": 4.12, "HISS": 4.18, "HSE06, relaxed": 3.66}, "of_which_the_images'_correction_in_r²SCAN_eV": 0.12, "to_add_for_a_free_energy_eV": {"for its O, against 0.2 bar of O₂": {"100 °C": -0.4}, "for its H, against 0.05 bar of H₂": {"100 °C": 0.32}, "note": "Those two gases can't be in equilibrium together. In H₂, water sets a far lower potential for O, which wasn't calculated."}}, {"charge": "0", "starting_structures": "11, of which 10 gave electrons to the conduction band and 1 trapped their charge elsewhere in the film", "no_form": "r²SCAN found none here, and the hybrids weren't tried."}, {"charge": "−1", "starting_structures": "63, of which 28 gave electrons to the conduction band, 5 went to another place or bonding and 2 trapped their charge elsewhere in the film", "hydrogen_is": "H on metal", "hydrogen": [{"nearest_O_Å": 2.739, "its_metals": "Ga at 1.60 Å (3 O), Zn at 1.96 Å (4 O)", "Bader_charge_e": -0.43}], "trapped_electrons": {"of_the_highest_filled_level": "Zn with 2 O has 21% (and gains 0.68 e), Zn with 3 O has 16% (and gains 0.36 e), In with 5 O has 6% (and gains 0.17 e)", "closest_of_those_metals": "Zn–Zn at 2.43 Å, against 3.52 in the perfect film"}, "from_the_chosen_site_Å": 0.61, "film's_change": {"furthest_move": "Zn by 1.62 Å", "move_over_0.5_Å": "1 Zn and 2 O", "bonds_broken": "4 Zn–O", "bonds_made": "1 Ga–O and 3 Zn–O"}, "atoms_within_3.5_Å_xyz": "H 0.00 0.00 0.00; Ga 1.55 0.39 -0.01; Zn -1.82 0.00 0.74; O 0.48 -2.46 1.10; O -0.38 -1.78 -2.14; O 1.86 1.68 1.32; O -1.34 1.37 2.11; O 1.93 1.66 -1.34; Ga 0.08 -2.85 -0.69; O 2.77 -1.01 0.11; Zn 0.43 1.17 2.82; O -2.88 -1.13 -0.33; O -2.70 1.56 -0.30; O -1.91 -1.51 2.15; Ga -1.78 2.67 0.80", "H's_wavenumbers_cm⁻¹": [1735, 712, 639], "trapped_electrons'_Kohn–Sham_level_eV": {"r²SCAN": -0.58, "HSE06": -1.24, "DD-PBE0": -2.24, "HISS": -1.8, "HSE06, relaxed": -1.27}, "formation_energy_eV": {"r²SCAN": 5.15, "HSE06": 4.83, "DD-PBE0": 4.44, "HISS": 4.88, "HSE06, relaxed": 4.79}, "of_which_the_images'_correction_in_r²SCAN_eV": 0.09, "to_add_for_a_free_energy_eV": {"for its O, against 0.2 bar of O₂": {"100 °C": -0.4}, "for its H, against 0.05 bar of H₂": {"100 °C": 0.31}, "note": "Those two gases can't be in equilibrium together. In H₂, water sets a far lower potential for O, which wasn't calculated."}}], "level_(+1/−1)_from_the_conduction_edge_eV": {"r²SCAN": 0.81, "HSE06": 0.61, "DD-PBE0": 0.16, "HISS": 0.35, "HSE06, relaxed": 0.56}, "stable_charge_at_the_conduction_edge,_before_any_hop": {"r²SCAN": "+1", "HSE06": "+1", "DD-PBE0": "+1", "HISS": "+1", "HSE06, relaxed": "+1"}, "those_methods_agree_on_it": true, "formation_energy_of_this_site's_vacancy_with_no_H,_before_any_settling_elsewhere,_by_charge_eV": {"+2": {"r²SCAN": 3.6, "HSE06": 3.8, "DD-PBE0": 4.77, "HISS": 4.71, "HSE06, relaxed": 3.92}, "0": {"r²SCAN": 3.86, "HSE06": 3.69, "DD-PBE0": 3.81, "HISS": 4.18, "HSE06, relaxed": 3.71}}, "energy_of_filling_it_from_H₂,_for_each_H,_with_electrons_at_the_conduction_edge_eV": {"from charge 0 to +1": {"r²SCAN": -0.33, "HSE06": -0.09, "DD-PBE0": 0.31, "HISS": 0.01, "HSE06, relaxed": -0.05}, "from charge +2 to +1": {"r²SCAN": -0.07, "HSE06": -0.2, "DD-PBE0": -0.66, "HISS": -0.53, "HSE06, relaxed": -0.26}}, "note_on_the_runs": "A run of rough relaxations has up to four, with the time of all and the steps of the longest.", "run_times": ["rough r²SCAN relaxations of a search, in our DFT code, 14 runs (168 atoms): 54 to 418 s each on 8 vCPUs (AMD EPYC).", "relaxations with a learned potential, and not DFT, 2 runs (168 atoms): 5 to 7 s each on one shared H100.", "rough r²SCAN relaxations of a search, in our DFT code, 25 runs (168 atoms): 235 to 4,531 s each on 4 vCPUs (AMD EPYC, Intel Xeon).", "r²SCAN relaxation and single point, in our DFT code, 3 runs (168 atoms): 173 to 389 s each on 8 vCPUs (AMD EPYC, Intel Xeon).", "single points in HSE06, DD-PBE0, HISS, with the search for lower states, in our DFT code, 2 runs (168 atoms): 37 to 40 s each on one H200.", "HSE06 relaxation and single point, in our DFT code, 2 runs (168 atoms): 21 to 32 s each on one H200.", "r²SCAN force constants by finite differences, in our DFT code, 3 runs (168 atoms): 153 to 238 s each on 8 vCPUs (AMD EPYC).", "single points in HSE06, DD-PBE0, HISS, with the search for lower states, in our DFT code (168 atoms): 59 s on one H100.", "HSE06 relaxation and single point, in our DFT code (168 atoms): 22 s on one H100.", "the molecule O₂ in each method, in our DFT code (2 atoms): 68 s on one H200.", "the molecule H₂ in each method, in our DFT code (2 atoms): 68 s on one H200.", "single points in r²SCAN, HSE06, DD-PBE0, HISS, with the search for lower states, in our DFT code (168 atoms): 119 s on one H200.", "single points in HSE06, with the search for lower states, in our DFT code (168 atoms): 43 s on one H200."]}